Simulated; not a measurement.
{"formula": "CaMnCoP2", "space_group": "I-4m2", "property": "magnetic ground state among collinear orders", "method": {"name": "r²SCAN", "program": "dft", "known_error": "On metals of V to Ni other than oxides and halides in our tests, it told rightly whether a magnet has a net moment or is an antiferromagnet in 82 of 96, made strong magnets' net moments 14% too large on average, and gave moments to 13 of 22 that have no magnetic order. Its competing phases and elements may have used any of our builds. Put on one zero, their energies agreed within 0.13 meV per atom in nine of ten, but about one magnetic run in fifty ended in another state."}, "notes": ["The moments are spins alone, and a site's is that within a sphere whose radius is about 0.4 of its atom's shortest bond.", "The polarisation is averaged over about 0.1 eV.", "Moments that are too large can reverse the polarisation's sign, as they do in iron.", "r²SCAN puts the magnetic metals Cr, Fe and Co too low in energy beside many of their compounds, so one that has been made can seem unstable, most of all where that element is among its competing phases.", "In our tests r²SCAN made most magnetic metals' net moments too large, a few by over half. A weak moment can be several times too large, and even a large one may not be real."], "caution": "Some of these results are doubtful; see the notes after them.", "values": {"magnetic_order": "ferrimagnetic", "kind_of_order_is_decided_in_this_method": true, "net_moment_μB_per_formula_unit": 1.86, "magnetisation_T": 0.27, "site_moments_μB": {"Ca": 0.03, "Mn": 2.81, "Co": -1.16, "P": -0.07}, "spin_polarisation_at_fermi_level_percent": 26, "list_of_orders": [{"order": "the ground state's order (spins opposed in all of the Co–Mn pairs at 2.67 Å, none of the Mn–Mn pairs at 3.78 Å, none of the Co–Co pairs at 3.78 Å and all of the Co–Mn pairs at 5.64 Å)", "energy_meV_per_magnetic_atom": 0}, {"order": "spins opposed in all of the Co–Mn pairs at 2.67 Å, none of the Mn–Mn pairs at 3.78 Å, none of the Co–Co pairs at 3.78 Å and none of the Co–Mn pairs at 5.64 Å", "energy_meV_per_magnetic_atom": 24}, {"order": "spins opposed in half of the Co–Mn pairs at 2.67 Å, all of the Mn–Mn pairs at 3.78 Å, all of the Co–Co pairs at 3.78 Å and all of the Co–Mn pairs at 5.64 Å", "energy_meV_per_magnetic_atom": 27}]}, "structure": {"cell": {"a": 3.782, "c": 11.282}, "sites": [["Ca", "2a", 0, 0, 0], ["Mn", "2c", 0, 0.5, 0.25], ["Co", "2d", 0, 0.5, 0.75], ["P", "4e", 0, 0, 0.362]], "relaxed_in": "r²SCAN", "starting_structure": "a calculated one from the Open Quantum Materials Database"}, "ground_state": {"method": "r²SCAN", "program": "dft", "energy_above_hull_meV_per_atom": 99}, "notes_on_the_results": {"notes": ["By their coarse meshes of k-points, the list's energies can be several meV off.", "Spins are opposed in all of the Co–Mn pairs at 2.67 Å and in none of the Co–Co pairs at 3.78 Å.", "This is the lowest state found from 16 collinear starts. The list's distances and energies, per Mn or Co atom, are from rougher runs with fewer k-points, on the structure relaxed from parallel spins. Some spins of a parallel start turned over by themselves, so there is no relaxed parallel state to compare with. The list leaves out further states, from +38 up."]}}